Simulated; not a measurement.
{"formula": "PrCuSn", "space_group": "P6_3/mmc", "property": "Seebeck coefficient against doping and temperature", "of": {"carriers": "electrons"}, "method": {"name": "Boltzmann equation at a constant relaxation time, on HSE06's bands without spin–orbit coupling, as our own script fitted them to its levels and r²SCAN's", "program": "Our DFT code and BoltzTraP2 26.3.1", "known_error": "In our tests on five undoped semimetals at 300 K, it had the wrong sign in two, and missed the measured coefficients by 8 to 79 μV/K, while it gave another, Fe₂VAl, a false gap of about 1 eV. In later tests with our DFT code on ScAs and WSi₂, whose bands overlap by over 1 eV, it had the right signs, and missed their small coefficients by up to 7 μV/K. Our only test on a doped crystal whose bands overlap by over 0.1 eV in r²SCAN was Cu₃SbSe₄, which is really a semiconductor, and there it missed measured coefficients by up to 370 μV/K. Those tests were with spin–orbit coupling."}, "notes": ["Each mass is that of one parabolic band with as many electrons and the same conductivity or Seebeck coefficient. Those are of the electrons alone, and count the undoped crystal's own among them.", "The values without an axis are for grains of all orientations side by side.", "While one sign of carrier conducts, the coefficient depends on how the relaxation time changes with energy, and not on its length. The second set of values has scattering in proportion to the density of states, which in doped crystals missed measurements by more, nearly always falling short, and sometimes had the wrong sign. Among undoped semimetals it had the measured sign in CoSi, NbP, NbAs, TaAs and ScAs, but on r²SCAN's bands not in Fe₂VAl.", "Doping only moves the Fermi level in the static crystal's bands, which is crude at 10²¹ per cm³. Phonon drag and polarons are left out, and whether the crystal can be so doped or so heated isn't calculated.", "The remaining notes are on the crystal's structure and ground state.", "Pr is calculated as trivalent, with its 4f electrons held in the core, so their moment and levels are left out. Its PAW file is pslibrary's, regenerated with an added f projector that was set by agreement with VASP.", "The ground state's values with spin–orbit coupling are our DFT code's without it, plus the changes that VASP finds in r²SCAN, since our DFT code can't add it with our PAW files that hold 4f electrons in the core."], "caution": "Some of these results are doubtful; see the notes after them.", "structure": {"cell": {"a": 4.532, "c": 8.159}, "sites": [["Pr", "2a", 0, 0, 0], ["Cu", "2c", "1/3", "2/3", 0.25], ["Sn", "2d", "1/3", "2/3", 0.75]], "relaxed_in": "r²SCAN", "starting_structure": "a calculated one from the Materials Project"}, "values": {"net_doping_per_cm3": [1e+18, 1e+19, 1e+20, 1e+21], "seebeck_coefficient_microvolt_per_K": {"300 K": [-7, -7, -7, -10], "600 K": [-15, -15, -15, -18], "900 K": [-21, -21, -22, -25]}, "seebeck_coefficient_with_scattering_by_density_of_states_microvolt_per_K": {"300 K": [11, 11, 12, 17], "600 K": [19, 19, 20, 29], "900 K": [23, 23, 24, 35]}, "seebeck_coefficient_by_axis_microvolt_per_K": {"a": {"300 K": [-9, -9, -9, -11], "600 K": [-19, -19, -19, -18], "900 K": [-25, -25, -25, -23]}, "c": {"300 K": [6, 6, 7, -8], "600 K": [6, 6, 4, -21], "900 K": [-4, -4, -7, -37]}}, "conductivity_over_relaxation_time_1e18_per_ohm_m_s": {"300 K": [160, 160, 160, 180], "600 K": [160, 160, 160, 180], "900 K": [160, 160, 160, 180]}, "conductivity_over_relaxation_time_by_axis_1e18_per_ohm_m_s": {"a": {"300 K": [200, 200, 200, 230], "600 K": [200, 200, 200, 230], "900 K": [200, 200, 200, 220]}, "c": {"300 K": [76, 76, 75, 69], "600 K": [77, 77, 77, 77], "900 K": [82, 82, 82, 86]}}, "undoped_seebeck_coefficient_microvolt_per_K": {"300 K": -7, "600 K": -15, "900 K": -21}, "undoped_seebeck_coefficient_with_scattering_by_density_of_states_microvolt_per_K": {"300 K": 11, "600 K": 19, "900 K": 23}, "undoped_seebeck_coefficient_by_axis_microvolt_per_K": {"a": {"300 K": -9, "600 K": -19, "900 K": -25}, "c": {"300 K": 6, "600 K": 6, "900 K": -4}}, "undoped_conductivity_over_relaxation_time_1e18_per_ohm_m_s": {"300 K": 160, "600 K": 160, "900 K": 160}, "undoped_conductivity_over_relaxation_time_by_axis_1e18_per_ohm_m_s": {"a": {"300 K": 200, "600 K": 200, "900 K": 200}, "c": {"300 K": 76, "600 K": 77, "900 K": 82}}, "undoped_carriers_of_each_sign_per_cm3": {"300 K": 7.5e+20, "600 K": 8e+20, "900 K": 8.8e+20}, "fermi_level_above_the_conduction_band_bottom_eV": {"300 K": [0.32, 0.32, 0.33, 0.43], "600 K": [0.31, 0.31, 0.32, 0.42], "900 K": [0.29, 0.29, 0.31, 0.4]}, "conductivity_mass_in_electron_masses": {"300 K": [0.26, 0.27, 0.27, 0.36], "600 K": [0.29, 0.29, 0.29, 0.38], "900 K": [0.32, 0.33, 0.33, 0.42]}, "seebeck_mass_in_electron_masses": {"300 K": [0.79, 0.79, 0.8, 1.0], "600 K": [0.85, 0.85, 0.86, 1.0], "900 K": [0.93, 0.93, 0.94, 1.1]}, "highest_power_factor_over_relaxation_time_1e10_W_per_m_K2_s": {"300 K": 1.9, "600 K": 5.9, "900 K": 11}, "doping_at_that_power_factor_per_cm3": {"300 K": 1e+21, "600 K": 1e+21, "900 K": 1e+21}, "seebeck_coefficient_at_that_power_factor_microvolt_per_K": {"300 K": -10, "600 K": -18, "900 K": -25}, "overlap_of_these_bands_eV": 1.36}, "ground_state": {"method": "r²SCAN", "program": "our DFT code", "energy_above_hull_meV_per_atom": 0, "magnetic_order_without_4f_moments": "none"}, "notes_on_the_results": {"notes": ["The bands are r²SCAN's, corrected by a fit to HSE06's own levels at 78 k-points. Near the edges the fit misses a point that is left out of it by about 7 meV, on average.", "The bands have an overlap of 1.36 eV, against an overlap of 1.18 eV in r²SCAN. A narrow gap or an overlap can change much with the method, and these results with it. The 4f electrons of Pr are held in the core. That leaves out their moments, which would scatter the carriers, and their levels, which may lie in the gap and trap them.", "Within 0.3 eV of their bottom, the conduction bands have minima at M (3 valleys). Valleys with a barrier of under 15 meV between them count as one.", "These bands leave out spin–orbit coupling, which our DFT code can't give with the PAW files that we made to hold 4f in the core. It would change the coefficient wherever it splits or moves a band's edge. In VASP's r²SCAN, the bands have an overlap of 1.18 eV with it, and an overlap of 1.18 eV without.", "BoltzTraP2 interpolated the bands from 683 k-points that symmetry leaves distinct, and misses further points in and around the overlap by about 4 meV.", "If the real crystal has a gap, even HSE06 may leave it too narrow or closed, since the structure was relaxed without one, which can move the bonds that set it.", "The undoped crystal's own electrons and holes change the coefficient by 10 μV/K or more up to 10²¹ per cm³ at 300 K, up to 10²¹ at 600 K and up to 10²¹ at 900 K, and the second set's often at heavier doping and lower temperature too. Those values hang on the overlap, and on giving electrons and holes the same relaxation time.", "The undoped values hang on the overlap, and the coefficient above all on the assumption that electrons and holes have the same relaxation time. At 300, 600 and 900 K the two sets disagree even in its sign, so the bands alone don't settle it.", "The highest power factor is sought among the dopings of 10¹⁷ to 10²¹ per cm³ that give the coefficient the carriers' own sign, and leave the Fermi level within 0.5 eV of the overlap. At 300, 600 and 900 K it is still rising at one of those limits. At 300, 600 and 900 K its coefficient is under 100 μV/K in size, so the carriers' own conduction of heat would leave a poor thermoelectric."]}, "run_times": {"this_property": ["Our DFT code, r²SCAN single point with band energies, 6 runs (6 atoms, 405 k-points): from 8 s (bands at 4 k-points) to 41 s (bands at 178 k-points) on 4 vCPUs, summing to 91 s.", "Our DFT code, r²SCAN single point with band energies, 2 runs (6 atoms, 405 k-points): 9 s (bands at 252 k-points) and 10 s (bands at 243 k-points) on 16 vCPUs (AMD EPYC).", "Gaussian-process model of a hybrid's correction to the bands, 4 runs: 1 to 2 s each on 4 vCPUs (AMD EPYC), summing to 7 s.", "Our DFT code, HSE06 single point with band energies, 3 runs (6 atoms, 75 k-points, light settings): from 2.6 min (bands at 20 k-points) to 3.0 min (bands at 28 k-points) on 16 vCPUs (AMD EPYC), summing to 8.2 min.", "BoltzTraP2, band interpolation and Boltzmann transport (6 atoms, 11 bands, 683 irreducible k-points): 36 s on 4 vCPUs (AMD EPYC).", "BoltzTraP2, band interpolation and search for valleys (6 atoms, 11 bands, 683 irreducible k-points): 28 s on 4 vCPUs (AMD EPYC).", "Together these used 2.5 vCPU-hours."]}}